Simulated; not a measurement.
{"film": "amorphous In–Ga–Zn oxide (In:Ga:Zn = 1:3:6)", "defect": "one added F", "series": "Added F atoms in amorphous In–Ga–Zn oxide (In:Ga:Zn = 1:3:6), from site to site", "method": "Plane-wave PAW DFT in our DFT code, at the one k-point (¼, ¼, ¼) and at the film's own fixed lattice. r²SCAN found the structures, with the middle of a smooth cutoff at 330 eV in the searches and then at 540 eV. HSE06, DD-PBE0 and HISS are single points at those structures, at 510 eV. DD-PBE0 has 1/ε∞ = 0.288 of exact exchange, by the film's calculated ε∞, and HISS is a double range-separated hybrid. An even number of electrons was relaxed without spin, and then tested for a lower magnetic state in r²SCAN, but not in the hybrids. \"HSE06, relaxed\" is no single point, but has each structure converged again in HSE06. At each charge DFT relaxed starting structures about the site. Where a first round of those gave a form of the wanted sort, with an even number of electrons, a learned potential proposed more. The lowest form of that sort was taken, which needn't be the lowest in the cell. Where hops were searched, it then settled, step by step, into any lower minimum that it reaches with its charge kept, either over less than 0.2 eV or, if that minimum is no hop away, by a way no higher than its lowest hop. The film wasn't annealed about it. Only the ion F⁻ was searched, between the film's atoms or in the place of an O that it pushes out. The first starts lay within about 3.5 Å of the chosen O, and were followed wherever they relaxed to. A formation energy has the Fermi level at the same method's conduction edge, counts F from ½F₂ at rest, and has Kumagai and Oba's correction for a charge's images. The edges are from a 2×2×2 mesh through Γ. Electrons that spread over more than a quarter of the atoms are the band's, and give no value. Atoms' charges and spins, lengths and harmonic wavenumbers are r²SCAN's, the last with all but the defect's own atoms held. A free energy adds the ideal gases, those atoms' modes and an O₂'s spin states, less the chosen O's three modes for each O of the film that those atoms include or replace, and no other change in the film's vibrations or edges. To see whether the glass itself had relaxed, each of r²SCAN's forms was undone and relaxed, which can miss a gain. A form one hop away wasn't, and may include one. It's the end of a hop that was recorded, and others may end lower. In, Ga and Zn count as bonded to O, F or N within 2.65, 2.35 and 2.5 Å, and to Cl within 0.35 more. Two anions are bonded within 2.1 Å, or 2.3 with Cl. A metal's count of O leaves out an added O₂. Its bond to O is broken or made if it passes that length by 0.15 Å on both sides. Coordinates are in Å from the middle of the defect's anions, or from the O that has most of a lone hole, as are a form's distances to the chosen site and to other forms. The film's change leaves out any atom that is added or taken out, with its bonds.", "film's_making": "The film is modelled by 8 cubic, periodic and stoichiometric cells of 154 atoms, with no surface and no hydrogen of their own. A learned potential cooled each from a melt, at 10 K/ps from 1,900 to 700 K, at no pressure. r²SCAN relaxed the cells to zero pressure, though a cube keeps a shear stress of about 1 GPa, and aged them: it put a vacancy (neutral, and +2) or a proton at each O, or a hydride beside each metal atom, relaxed, undid that and relaxed again, and kept any form that was over 0.04 eV lower with no O–O or metal–metal bond. A wider search can still find lower ones. A sputtered or ALD film isn't made so, and its structure may differ.", "known_errors": "At 30 sites of ten such defects in three compositions, r²SCAN's search was repeated with up to twice the starts and other random shakes. Of their 55 forms, 51 kept their energy within 0.05 eV. The other four differed by 0.3 to 0.5 eV (20 to 35% of r²SCAN's mean gap), two each way, so a search can miss a lower form. In cells four times as large, relaxed again in r²SCAN at the lower cutoff and with no new search, 55 formation energies moved by 0.13 eV, and 39 levels by 0.12 (root mean squares; both about 9% of that gap). Those of charged added O, of two holes and of two trapped electrons moved by up to 0.5. At the same structures, 16 r²SCAN levels differed in VASP by 0.04 eV, and 47 formation energies by 0.08 (root mean squares; 3 and 6% of that gap).", "lab_check": "No energy or level of this defect in an amorphous film was compared with a measurement, so those and their trends with composition are unchecked. In crystals, the enthalpies of making ZnF₂ and GaF₃ from their metals' oxides and F₂, with O₂ given off, were compared with measured ones, at 298 K and with r²SCAN's harmonic modes. HSE06's were 2.5% off (0.05 eV for each F; a root mean square), within our bar of 0.2 eV, r²SCAN's and DD-PBE0's 3%, and HISS's 6%. HSE06's gap of amorphous InGaZnO₄ is 21% under measured ones, and DD-PBE0's and HISS's are 8 to 9% over.", "cell": {"atoms": "In7 Ga21 Zn42 O84", "side_Å": 12.59, "film's_density_g/cm³": 5.44}, "site": "cell 7, site 91, an O that was chosen at random, apart from its cell's others", "cell's_gap_eV": {"r²SCAN": 1.67, "HSE06": 2.87, "DD-PBE0": 3.94, "HISS": 3.77, "HSE06, relaxed": 2.91}, "calculated_static_permittivity_in_the_correction": 11.7, "charges": [{"charge": "−1", "starting_structures": "45", "it_is": "a fluoride ion", "its_anions": [{"atom": "F", "its_metals_(and_how_many_O_each_has)": "Zn at 1.98 Å (3 O), Zn at 1.98 Å (4 O)", "Bader_charge_e": -0.79}], "from_the_chosen_site_Å": 2.62, "film's_change": {"furthest_move": "O by 0.81 Å", "move_over_0.5_Å": "1 O and 1 Zn", "bonds_broken": "1 Zn–O"}, "atoms_within_3.5_Å_xyz": "F 0.00 0.00 0.00; Zn 0.78 -1.76 -0.47; Zn 0.04 0.83 -1.80; O 0.40 -1.39 -2.28; O -0.60 2.60 -0.78; O -0.03 -0.65 2.79; O 2.68 -1.00 -0.61; Zn 2.70 1.04 -0.42; O 1.97 1.86 1.14; O 0.34 -3.05 0.82; Zn 0.54 3.05 0.72; O 1.84 1.56 -2.07; In 1.73 0.51 2.65; Zn -1.48 -1.49 -2.44; Ga 0.71 -2.30 2.47; O -1.28 0.49 -3.18", "its_own_atoms'_wavenumbers_cm⁻¹": [371, 344, 127], "formation_energy_eV": {"r²SCAN": -3.22, "HSE06": -3.25, "DD-PBE0": -3.75, "HISS": -3.83, "HSE06, relaxed": -3.27}, "of_which_the_images'_correction_in_r²SCAN_eV": 0.12, "to_add_for_a_free_energy_eV": {"against": "1 bar of F₂", "100 °C": 0.32}}], "note_on_the_runs": "A run of rough relaxations has up to four, with the time of all and the steps of the longest.", "run_times": ["rough r²SCAN relaxations of a search, in our DFT code, 13 runs (154 to 155 atoms): 139 to 936 s each on 4 vCPUs (AMD EPYC, Intel Xeon).", "relaxations with a learned potential, and not DFT (155 atoms): 4 s on one shared H100.", "r²SCAN relaxation and single point, in our DFT code (155 atoms): 206 s on 8 vCPUs (AMD EPYC).", "single points in HSE06, DD-PBE0, HISS, with the search for lower states, in our DFT code (155 atoms): 46 s on one H100.", "HSE06 relaxation and single point, in our DFT code (155 atoms): 34 s on one H100.", "r²SCAN force constants by finite differences, in our DFT code, 2 runs (154 to 155 atoms): 215 to 231 s each on 8 vCPUs (AMD EPYC).", "the molecule F₂ in each method, with its modes, in our DFT code (2 atoms): 238 s on 8 vCPUs (AMD EPYC 9755).", "rough r²SCAN relaxations of a search, in our DFT code (154 atoms): 41 s on 8 vCPUs (AMD EPYC).", "r²SCAN relaxation and single point, in our DFT code (154 atoms): 21 s on one H200.", "single points in HSE06, DD-PBE0, HISS, with the search for lower states, in our DFT code (154 atoms): 49 s on one H200.", "HSE06 relaxation and single point, in our DFT code (154 atoms): 24 s on one H200.", "single points in r²SCAN, HSE06, DD-PBE0, HISS, with the search for lower states, in our DFT code (154 atoms): 91 s on one H200.", "single points in HSE06, with the search for lower states, in our DFT code (154 atoms): 38 s on one H200."]}